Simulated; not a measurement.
{"formula": "PdCu5Au4", "space_group": "P4/mmm", "property": "plasma frequency and Fermi velocity", "method": {"name": "r²SCAN", "program": "The DFT code and BoltzTraP2 26.3.1", "known_error": "In our tests on 28 metals, its plasma frequencies missed the measured ones by 13% in the median and were mostly too high, most of all in the magnets Fe and FeSn, at 1.7 and 2.6 times the measured."}, "notes": ["BoltzTraP2 interpolated the bands from 162 irreducible k-points. The sums over the Fermi surface are at 300 K, without spin–orbit coupling. The plasma frequency is Drude's, unscreened. All electrons are taken to have one mean free path λ, which isn't calculated. Correlations that make electrons heavier are left out."], "structure": {"cell": {"a": 2.876, "c": 17.228}, "sites": [["Pd", "1a", 0, 0, 0], ["Cu", "1d", 0.5, 0.5, 0.5], ["Cu", "2h", 0.5, 0.5, 0.0934], ["Cu", "2h", 0.5, 0.5, 0.2961], ["Au", "2g", 0, 0, 0.194], ["Au", "2g", 0, 0, 0.3981]], "relaxed_in": "r²SCAN", "starting_structure": "a calculated one from the Alexandria database"}, "values": {"plasma_frequency_eV": 7.11, "rms_fermi_velocity_1e5_m_per_s": 10.2, "resistivity_times_mean_free_path_1e-16_ohm_m2": 10.3, "lowest_plasma_frequency_eV": 7.09, "highest_plasma_frequency_eV": 7.15, "resistivity_times_mean_free_path_along_best_axis_1e-16_ohm_m2": 9.72, "resistivity_times_mean_free_path_along_worst_axis_1e-16_ohm_m2": 11.7}, "ground_state": {"method": "r²SCAN", "program": "dft", "energy_above_hull_meV_per_atom": 17, "magnetic_order": "none"}, "notes_on_the_results": {"notes": ["The plasma frequency is 7.09 eV in the ab plane and 7.15 along c, with a root mean square of 7.11. On their own k-mesh, these sums have 0.27 states per eV and atom at the Fermi level.", "The resistivity times λ is 9.72 × 10⁻¹⁶ Ω m² in the ab plane and 11.7 along c, with a harmonic mean of 10.3."]}, "run_times": {"this_property": ["r²SCAN single point with band energies (10 atoms, 392 k-points, bands at 70 k-points): 23 s on 4 vCPUs (AMD EPYC).", "r²SCAN single point with band energies, 2 runs (10 atoms, 392 k-points): 14 s (bands at 162 k-points) and 24 s (bands at 320 k-points) on 16 vCPUs (AMD EPYC).", "BoltzTraP2, band interpolation and Boltzmann transport, 2 runs (10 atoms, 10 bands): 14 s (162 irreducible k-points) and 15 s (70 irreducible k-points) on 4 vCPUs (Intel Xeon).", "Together these used 14 vCPU-minutes."]}}